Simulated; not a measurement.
{"formula": "CaMn(BO3)2", "space_group": "R-3", "property": "lattice thermal conductivity", "of": {"temperature_K": 300}, "method": {"name": "the phonons' Boltzmann equation with three-phonon, four-phonon and isotope scattering but none by spins, and wave-like tunnelling between branches, on forces from r²SCAN+U", "program": "The DFT code, phono3py 4.13 and FourPhonon 1.3, with our own scripts for the force constants", "known_error": "In our test of r²SCAN near 300 K on 44 crystals that are bonded in three dimensions, it lay typically 13% above single crystals' measured values and 50% above polycrystals', and one in ten was off by a factor of 2. None of those was a metal or a magnet, or held hydrogen."}, "notes": ["The conductivity is a mean over directions, for the perfect lattice as it is at 0 K, whether or not that survives to this temperature.", "The force constants were fitted to the forces in 70 randomly displaced supercells, with Born charges found by perturbation theory with PBEsol+U, on the crystal as relaxed in that, with a U of 3.9 eV on Mn.", "The forces are those of the antiferromagnetic state that was calculated, at 0 K. Heat that the spins carry is left out, and so is their scattering of phonons. That scattering would lower the lattice's part, above all where the spins are disordered. In our test at 300 K, MnF₂, MnO and MnTe, and NiO and Fe₂O₃ with a U, came out at 0.7 to 1.4 times their measured conductivities, but Cr₂O₃ at 3.4 times.", "The strongest bonds set the cubic forces' share, which says little of a loosely held atom.", "The carriers' medians are weighted by the heat that each mode carries, and that of the free path needn't be the product of the other two. These medians follow whichever modes still carry the heat, so more scattering can raise them.", "Branches are counted from the lowest at each wavevector.", "The phonons' mesh has 1,089 wavevectors, and a listed mode's share of the heat is that of all its equivalent wavevectors together. The modes nearest Γ also stand for the longer waves that the mesh misses, so their shares, and those of the lowest frequencies, depend on the mesh.", "Tunnelling between branches is in the conductivity, and is left out of the shares of the heat and of the medians.", "The crystal is taken as perfectly ordered, and any mixing of its elements on one kind of site, as in a solid solution, would usually lower the conductivity, and greatly if their masses differ widely.", "The heat capacity and the diffusivity too are the vibrations' alone.", "Wavevectors q are in the reciprocal axes of the conventional cell.", "The remaining notes are on the crystal's structure and ground state.", "In our tests on oxides, the gap in r²SCAN with a U missed measured ones by 0.5 eV on average, and was about as often too wide as too narrow.", "r²SCAN+U can choose the wrong magnetic order, or give one to a crystal that really has none."], "structure": {"cell": {"a": 4.718, "c": 15.636}, "sites": [["Ca", "3a", 0, 0, 0], ["Mn", "3b", 0, 0, 0.5], ["B", "6c", 0, 0, 0.2333], ["O", "18f", 0.0226, 0.4005, 0.9044]], "relaxed_in": "r²SCAN+U (U = 1.7 eV on Mn)", "starting_structure": "a calculated one from the Open Quantum Materials Database"}, "values": {"conductivity_W_per_m_K": 14, "conductivity_by_axis_W_per_m_K": {"a": 16, "b": 16, "c": 8.7}, "isotopically_pure_conductivity_W_per_m_K": 14, "conductivity_in_100_nm_grains_W_per_m_K": 8.8, "conductivity_by_axis_within_one_100_nm_grain_W_per_m_K": {"a": 11, "b": 11, "c": 4.9}, "frequency_below_which_heat_is_carried_in_100_nm_grains_cm-1": {"50%": 126, "90%": 284}, "percent_of_heat_by_the_lowest_three_branches_in_100_nm_grains": 70, "lattice_thermal_diffusivity_mm2_per_s": 5.4, "isochoric_heat_capacity_MJ_per_m3_K": 2.55, "heat_carriers": {"median_free_path_nm": 45, "median_speed_km_per_s": 4.3, "median_lifetime_ps": 8.2, "percent_of_heat_capacity_that_carries_half_the_heat": 1.2}, "frequency_below_which_heat_is_carried_cm-1": {"50%": 99, "90%": 241}, "percent_of_heat_by_frequency_cm-1": {"0 to 50": 17, "50 to 100": 33, "100 to 150": 26, "150 to 200": 9, "200 to 250": 5, "250 to 300": 4, "300 to 350": 2, "over 350": 4}, "percent_of_heat_by_branch": {"1": 23, "2": 32, "3": 25, "4": 4, "5": 3, "6": 3, "7 to 30": 10}, "modes_that_carry_the_most_heat": [{"branch": 3, "at": "q = (1/11, 0, 0)", "equivalent_wavevectors": 6, "frequency_cm-1": 70, "speed_km_per_s": 9.4, "lifetime_ps": 24, "percent_of_heat": 6.3}, {"branch": 2, "at": "q = (1/11, 0, 0)", "equivalent_wavevectors": 6, "frequency_cm-1": 43, "speed_km_per_s": 6.0, "lifetime_ps": 38, "percent_of_heat": 4.1}, {"branch": 2, "at": "q = (1/11, 0, 1/3)", "equivalent_wavevectors": 6, "frequency_cm-1": 42, "speed_km_per_s": 4.3, "lifetime_ps": 63, "percent_of_heat": 3.2}, {"branch": 3, "at": "q = (0, 0, 1/3)", "equivalent_wavevectors": 2, "frequency_cm-1": 47, "speed_km_per_s": 6.5, "lifetime_ps": 69, "percent_of_heat": 3.1}, {"branch": 1, "at": "q = (0, 1/11, 1/3)", "equivalent_wavevectors": 6, "frequency_cm-1": 46, "speed_km_per_s": 4.4, "lifetime_ps": 47, "percent_of_heat": 2.4}, {"branch": 1, "at": "q = (1/11, 0, 1/3)", "equivalent_wavevectors": 6, "frequency_cm-1": 41, "speed_km_per_s": 4.9, "lifetime_ps": 37, "percent_of_heat": 2.3}, {"branch": 3, "at": "q = (0, 1/11, 1/3)", "equivalent_wavevectors": 6, "frequency_cm-1": 76, "speed_km_per_s": 8.1, "lifetime_ps": 11, "percent_of_heat": 2.0}, {"branch": 2, "at": "q = (0, 1/11, 1/3)", "equivalent_wavevectors": 6, "frequency_cm-1": 55, "speed_km_per_s": 6.2, "lifetime_ps": 18, "percent_of_heat": 1.9}], "heat_capacity_weighted_anharmonic_linewidth_percent_of_frequency": 0.99, "cubic_forces_at_classical_thermal_displacements_percent_of_harmonic": 13, "four_phonon_percent_of_heat_carrying_phonons_scattering": 4, "tunnelling_percent_of_conductivity": 2}, "ground_state": {"method": "r²SCAN+U", "program": "dft", "energy_above_hull_meV_per_atom": 11, "magnetic_order": "antiferromagnetic"}, "notes_on_the_results": {"notes": ["The conductivity would be 4% higher without four-phonon scattering, and unchanged in the relaxation-time approximation.", "Our own correction for the longest sound waves, which phono3py's mesh samples poorly, gives 12% of the conductivity.", "The grains' walls are taken to scatter every phonon. The conductivity in grains includes 0.29 W/(m K) of tunnelling, which was calculated again with the walls' scattering added to the modes' widths. The values by axis within one grain include tunnelling.", "By the fitted force constants, the lowest optical mode at Γ is 183 cm⁻¹, moving the atoms mostly perpendicular to c, with 64% of its kinetic energy on Ca and 31% on O; and the lowest mode of the waves that double the cell, at q = (0, 0, 3/2), is 94 cm⁻¹, moving the atoms mostly perpendicular to c, with 55% of its kinetic energy on O, 33% on Mn and 12% on B. A mode can be low because its atoms are heavy, so these shares needn't show which atom is held most loosely.", "A separate calculation of its harmonic spectrum, by frozen waves, found no imaginary mode at its own wavevectors."]}, "run_times": {"this_property": ["Drawing of randomly displaced supercells: 2 s on 4 vCPUs (AMD EPYC).", "r²SCAN+U single point, 70 runs (spin-polarised): from 10 s (60 atoms, 6 k-points) to 38 s (100 atoms, 6 k-points) on 16 vCPUs, summing to 22 min.", "r²SCAN+U single point, 4 runs (60 atoms, 3 k-points, spin-polarised): 18 to 20 s each on 4 vCPUs (AMD EPYC), summing to 78 s.", "PBEsol+U single point (20 atoms, 50 k-points, spin-polarised): 8 s on 4 vCPUs (AMD EPYC).", "PBEsol+U single point (20 atoms, 242 k-points, spin-polarised): 7 s on 16 vCPUs (AMD EPYC).", "PBEsol+U relaxation (20 atoms, 50 k-points, spin-polarised, 5 steps): 8 s on 16 vCPUs (AMD EPYC).", "PBEsol+U single point with band energies, 3 runs (20 atoms, 242 k-points, spin-polarised): from 10 s (bands at 70 k-points) to 11 s (bands at 30 k-points) on 16 vCPUs (AMD EPYC), summing to 31 s.", "PBEsol+U DFPT permittivity and Born charges with their ground state (20 atoms, 98 k-points, further k-points of its own for the field's response, spin-polarised): 25 s on 16 vCPUs (AMD EPYC).", "phono3py and FourPhonon, phonon Boltzmann transport with three-phonon scattering and randomly sampled four-phonon processes, after a fit of force constants to given forces (10 atoms, 1,089 three-phonon q-points): 3.9 min on 16 vCPUs (AMD EPYC).", "Together these used 7.2 vCPU-hours."]}}